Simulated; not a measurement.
{"formula": "FeAsP", "space_group": "Pmn2_1", "property": "refractive index and optical absorption", "method": {"name": "r²SCAN by independent particles, moved to HSE06's gap, without excitons, local fields, phonons or spin–orbit coupling", "program": "dft"}, "notes": ["The onsets share the error of HSE06's gap. In our tests on eight compounds of Cr, Fe, Co or Ni without moments, HSE06's gap was always wider than the measured one, by 0.5 to 2.3 eV, about as much as it lay above plain r²SCAN's.", "Coordinates of k are in the reciprocal axes of the conventional cell.", "The remaining notes are on the crystal's structure and ground state.", "r²SCAN puts the magnetic metals Cr, Fe and Co too low in energy beside many of their compounds, so one that has been made can seem unstable, most of all where that element is among its competing phases."], "caution": "Some of these results are doubtful; see the notes after them.", "values": {"refractive_index_at_long_wavelengths": 4.01, "electronic_permittivity": 16.1, "refractive_index_at_589_nm": 4.87, "refractive_index_at_589_nm_by_polarisation": {"along a": 4.49, "along b": 5.35, "along c": 4.78}, "birefringence_at_long_wavelengths": 0.261, "birefringence_at_589_nm": 0.867, "abbe_number": null, "onset_of_direct_absorption_at_1_per_μm_eV": 1.73, "onset_above_band_gap_eV": 0.37, "onset_of_direct_absorption_at_10_per_μm_eV": 2.08, "direct_absorption_at_589_nm_per_μm": 12, "efficiency_of_an_ideal_solar_cell_0.5_μm_thick_by_direct_absorption_percent": 20.7}, "structure": {"cell": {"a": 2.796, "b": 5.808, "c": 5.088}, "sites": [["Fe", "2a", 0, 0.2355, 0], ["As", "2a", 0, 0.6192, 0.1627], ["P", "2a", 0, 0.8879, 0.8124]], "relaxed_in": "r²SCAN", "starting_structure": "a calculated one from the Open Quantum Materials Database"}, "ground_state": {"method": "r²SCAN", "program": "dft", "energy_above_hull_meV_per_atom": 31, "magnetic_order": "none"}, "notes_on_the_results": {"notes": ["The shift to HSE06's gap, of 0.96 eV, is probably set by d or f levels. It would then be false for the other transitions, and this spectrum far from the real one.", "Every transition is moved up by 0.96 eV, which makes the least direct gap 1.72 eV, as in HSE06. The band gap in HSE06 is 1.36 eV, and without phonons nothing is absorbed between the two.", "The transition across r²SCAN's least direct gap, at a point near k = (0.28, 0.29, 0), is weak: its Kane energy 2|p|²/m is 0.05 eV, as a mean over polarisations (0.01 along a, 0.13 along b and 0.00 along c). The first transition at that point whose mean Kane energy is 1 eV or more lies 1.77 eV higher.", "Some polarisation reaches 1 per μm at 1.72 eV, and at 1.89 eV all of them do, a spread of 0.17 eV. By axis, it is first reached at 1.82 eV along a, 1.72 eV along b and 1.89 eV along c.", "Up to 9 eV, the mean ε₂, smoothed by 0.1 eV, has a peak of 33 at 4.5 eV.", "Light of 589 nm lies above the direct gap, so the index there is the real part of a complex one, which we haven't tested and which can change fast with the wavelength. The mean index doesn't rise from 656 nm to 486, where it is 4.67 and 4.50, so it has no Abbe number.", "Sunlight (AM1.5G) offers 34.4 mA/cm² above the band gap of 1.36 eV, of which a film 500 nm thick on a mirror, with no reflection at its front, absorbs 21.4 by direct transitions. With only the radiative loss of a perfect absorber with that gap, a film's efficiency would be 20.7%. With so indirect a gap a real film also absorbs with a phonon's help, as silicon does, and could be far more efficient. That is as uncertain as the absorption near the edge.", "The shift exceeds the gap that it corrects, so the strength of the absorption near the edge is uncertain.", "If this gap lies between the filled and the empty d levels of Fe, HSE06 may overstate it, since in pyrite it sets such levels over 1 eV farther apart than GW does (Zhang and Jiang, 2021, Front. Chem. 9, 747972). The onsets would then be too high, and the index too low.", "The remaining notes are on the crystal's structure and ground state.", "In r²SCAN, a gap as narrow as this crystal's is often half the real one, or less."], "on_the_method": {"known_error": "In our test on pyrite, in which so large a shift was set by d levels, this method put the edge of absorption over 1 eV too high."}}, "run_times": {"this_property": ["HSE06 single point with band energies (6 atoms, 250 k-points, bands at 11 k-points): 20 s on 16 vCPUs (AMD EPYC).", "r²SCAN single point with independent-particle optics (6 atoms, 360 k-points, 180-point k-mesh for the optics, 65 bands, k·p interpolation between the k-points): 40 s on 4 vCPUs (AMD EPYC).", "r²SCAN single point with independent-particle optics (6 atoms, 360 k-points, 1 k-point for the optics, 19 empty bands): 22 s on 4 vCPUs (AMD EPYC).", "Together these used 9.5 vCPU-minutes."]}}